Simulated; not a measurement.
{"formula": "PdAlO2", "space_group": "P6_3/mmc", "property": "relaxed structure and formation energy", "method": {"name": "r²SCAN", "program": "dft", "known_error": "On oxides and halides in our tests, it missed measured formation enthalpies by 0.07 eV per atom and volumes by 1% on average. Its competing phases and elements may have used any of our builds. Put on one zero, their energies agreed within 0.13 meV per atom in nine of ten, but about one magnetic run in fifty ended in another state."}, "notes": ["A learned potential took the relaxation's first steps, and DFT finished it. No distortion of lower symmetry was looked for, except any that an order of spins or orbitals brings, so the crystal may be unstable against one.", "The hull is built from a list of measured and predicted phases of these elements, in the same method. Most of those were relaxed by a learned potential and then loosely by DFT, which in a few left the potential's cell as it was.", "In our tests the cohesive energies of 22 transition metals missed by 0.4 eV per atom on average, and a compound carries its elements' errors in proportion.", "The states at the Fermi level are averaged over about 0.1 eV.", "The formation energy is relative to fcc Pd (ferromagnetic in r²SCAN, unlike the real metal; the moments lower that metal by about 10 meV per Pd atom), fcc Al and O₂ molecules."], "values": {"formation_energy_eV_per_atom": -2.224, "energy_above_hull_meV_per_atom": 0, "cohesive_energy_eV_per_atom": 5.57, "band_gap_eV": 0.0, "states_at_fermi_level_per_eV_per_atom": 0.11, "unenhanced_sommerfeld_coefficient_mJ_per_K2_per_mol_of_atoms": 0.26, "density_g_per_cm3": 6.63, "volume_Å3_per_atom": 10.36, "magnetic_order": "none", "dimensions_of_bonding": 3, "is_polar": false, "nearest_neighbours_Å": {"Al–O": 1.89, "Pd–O": 2.03}, "neighbours": {"Pd": "2 O at 2.03 Å (180° apart) and 6 Pd at 2.83 Å", "Al": "6 O at 1.89 Å [AlO₆ octahedron, angles 83 to 97°]", "O": "3 Al at 1.89 Å and 1 Pd at 2.03 Å"}, "shortest_distances_of_other_pairs_Å": {"Al–Al": 2.83, "Pd–Al": 3.41}, "lowest_mixture_of_other_formulas": [{"formula": "Al2O3", "space_group": "R-3c", "share_of_atoms": 0.625, "formation_energy_eV_per_atom": -3.308, "structure_is_from": "the Materials Project"}, {"formula": "PdO", "space_group": "P4_2/mmc", "share_of_atoms": 0.25, "formation_energy_eV_per_atom": -0.586, "structure_is_from": "the Materials Project"}, {"formula": "Pd", "share_of_atoms": 0.125}], "energy_above_that_mixture_meV_per_atom": -10}, "structure": {"cell": {"a": 2.83, "c": 11.951}, "sites": [["Pd", "2c", "1/3", "2/3", 0.25], ["Al", "2a", 0, 0, 0], ["O", "4f", "1/3", "2/3", 0.0803]], "relaxed_in": "r²SCAN", "before_relaxation": {"source": "a calculated one from the Alexandria database", "space_group": "P6_3/mmc", "cell": {"a": 2.866, "c": 12.073}, "sites": [["Pd", "2c", "1/3", "2/3", 0.25], ["Al", "2a", 0, 0, 0], ["O", "4f", "1/3", "2/3", 0.0799]]}}, "notes_on_the_results": {"notes": ["Through its 6 O, Al shares edges with 6 Al. That count leaves out Pd.", "Another structure of this formula, one from Alexandria in space group R-3m, lies 1 meV per atom below the crystal, which counts as a tie, and has nearly the same volume.", "No lower state came from starting with parallel or opposed spins."]}, "run_times": {"relaxation_and_ground_state": ["The learned potential PET-MAD, first guess at the structure, which DFT may not use (8 atoms): 15 s on 4 vCPUs (AMD EPYC).", "r²SCAN single point, 8 runs: from 3 s (8 atoms, 128 k-points, spin-polarised) to 7 s (8 atoms, 300 k-points, spin-polarised, light settings) on 4 vCPUs, summing to 41 s.", "r²SCAN single point (32 atoms, 108 k-points, spin-polarised, light settings): 13 s on 16 vCPUs (Intel Xeon).", "r²SCAN relaxation (8 atoms, 676 k-points, 6 steps): 10 s on 4 vCPUs (AMD EPYC).", "r²SCAN single point with band energies (8 atoms, 784 k-points, bands at 244 k-points): 9 s on 4 vCPUs (AMD EPYC).", "Together these used 8.5 vCPU-minutes."]}}